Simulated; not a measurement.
{"formula": "Ba4SrTa3O12", "space_group": "Im-3m", "property": "relaxed structure and formation energy", "method": {"name": "r²SCAN", "program": "dft", "known_error": "On oxides and halides in our tests, it missed measured formation enthalpies by 0.07 eV per atom and volumes by 1% on average. Its competing phases and elements may have used any of our builds. Put on one zero, their energies agreed within 0.13 meV per atom in nine of ten, but about one magnetic run in fifty ended in another state."}, "notes": ["A learned potential took the relaxation's first steps, and DFT finished it. No distortion of lower symmetry was looked for, except any that an order of spins or orbitals brings, so the crystal may be unstable against one.", "The values with spin–orbit coupling rest on a further run, with no atom moved. All the others leave it out.", "The hull is built from a list of measured and predicted phases of these elements, in the same method. Most of those were relaxed by a learned potential and then loosely by DFT, which in a few left the potential's cell as it was.", "In our tests the cohesive energies of 22 transition metals missed by 0.4 eV per atom on average, and a compound carries its elements' errors in proportion.", "The states at the Fermi level are averaged over about 0.1 eV.", "A label such as O1 counts that element's sites, in the structure's order.", "The formation energy is relative to bcc Ba, fcc Sr (ferromagnetic in r²SCAN, unlike the real metal; the moments lower that metal by about 8 meV per Sr atom), bcc Ta and O₂ molecules.", "Our list of phases has no other structure of this formula, so none was compared.", "This is the lowest state found from five collinear starts."], "caution": "Some of these results are doubtful; see the notes after them.", "values": {"formation_energy_eV_per_atom": -3.174, "energy_above_hull_meV_per_atom": 78, "cohesive_energy_eV_per_atom": 6.57, "band_gap_eV": 0.0, "states_at_fermi_level_per_eV_per_atom": 0.29, "unenhanced_sommerfeld_coefficient_mJ_per_K2_per_mol_of_atoms": 0.68, "density_g_per_cm3": 7.63, "volume_Å3_per_atom": 14.94, "magnetic_order": "none", "formation_energy_with_spin_orbit_eV_per_atom": -3.175, "band_gap_with_spin_orbit_eV": 0.0, "states_at_fermi_level_with_spin_orbit_per_eV_per_atom": 0.25, "dimensions_of_bonding": 3, "is_polar": false, "nearest_neighbours_Å": {"Ta–O": 1.91, "Sr–O": 2.31, "Ba–O": 2.98}, "neighbours": {"Ba": "12 O at 2.98 Å [BaO₁₂ cuboctahedron]", "Sr": "6 O at 2.31 Å [SrO₆ octahedron]", "Ta": "6 O (2 at 1.91 and 4 at 2.11 Å) [TaO₆ octahedron, uneven bonds]", "O1": "2 Ta at 2.11 Å (180° apart) and 4 Ba at 2.98 Å", "O2": "1 Ta at 1.91 Å, 1 Sr at 2.31 Å and 4 Ba at 2.98 Å"}, "shortest_distances_of_other_pairs_Å": {"Ba–Sr": 3.65, "Ba–Ta": 3.65}, "lowest_mixture_of_other_formulas": [{"formula": "Ba3SrTa2O9", "space_group": "P6_3/m", "share_of_atoms": 0.75, "formation_energy_eV_per_atom": -3.275, "structure_is_from": "the Materials Project"}, {"formula": "Ba5Ta4O15", "space_group": "P-3m1", "share_of_atoms": 0.24, "formation_energy_eV_per_atom": -3.315, "structure_is_from": "the Materials Project"}, {"formula": "Ta", "space_group": "P-42_1m", "share_of_atoms": 0.01, "formation_energy_eV_per_atom": -0.01, "lies_below_the_elements_reference": true, "structure_is_from": "the Materials Project"}], "energy_above_that_mixture_meV_per_atom": 78}, "structure": {"cell": {"a": 8.422}, "sites": [["Ba", "8c", 0.25, 0.25, 0.25], ["Sr", "2a", 0, 0, 0], ["Ta", "6b", 0, 0.5, 0.5], ["O", "12d", 0.25, 0, 0.5], ["O", "12e", 0.2738, 0, 0]], "relaxed_in": "r²SCAN", "before_relaxation": {"source": "a calculated one from the Alexandria database", "space_group": "Im-3m", "cell": {"a": 8.505}, "sites": [["Ba", "8c", 0.25, 0.25, 0.25], ["Sr", "2a", 0, 0, 0], ["Ta", "6b", 0, 0.5, 0.5], ["O", "12d", 0.25, 0, 0.5], ["O", "12e", 0.2737, 0, 0]]}}, "notes_on_the_results": {"notes": ["Through its 12 O, Ba shares faces with 6 Ba, 2 Sr and 6 Ta, and corners with 12 Ba. Through its 6 O, Sr shares faces with 8 Ba, and corners with 6 Ta. Through its 6 O, Ta shares faces with 8 Ba, and corners with 2 Sr and 4 Ta (Ta–O–Ta 180°).", "Its Fermi level lies about 0.3 eV above a gap of about 3.5 eV, with 1 electron between them for every 20 atoms. A functional without exact exchange, or a high symmetry, can spread out a carrier that the real crystal traps."]}, "run_times": {"relaxation_and_ground_state": ["The learned potential PET-MAD, first guess at the structure, which DFT may not use (20 atoms): 9 s on 4 vCPUs (AMD EPYC).", "r²SCAN single point, 7 runs: from 6 s (20 atoms, 4×4×4 k-mesh, spin-polarised, light settings) to 28 s (20 atoms, 7×7×7 k-mesh) on 4 vCPUs, summing to 1.8 min.", "r²SCAN single point, 2 runs (spin-polarised): 8 s (20 atoms, 7×7×7 k-mesh) and 9 s (40 atoms, 32 k-points, light settings) on 16 vCPUs.", "r²SCAN relaxation (20 atoms, 5×5×5 k-mesh, 4 steps): 8 s on 16 vCPUs (AMD EPYC).", "r²SCAN single point with band energies (20 atoms, 6×6×6 k-mesh, bands at 47 k-points): 15 s on 16 vCPUs (Intel Xeon).", "r²SCAN single point with density of states (20 atoms, 4×4×4 k-mesh, 8×8×8 k-mesh for the density of states): 23 s on 4 vCPUs (Intel Xeon).", "r²SCAN+SOC single point with density of states (20 atoms, 4×4×4 k-mesh, 8×8×8 k-mesh for the density of states): 11 s on 16 vCPUs (AMD EPYC).", "Together these used 23 vCPU-minutes."]}}